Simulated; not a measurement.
{"formula": "Cd2ZnSe2S", "space_group": "Cmc2_1", "property": "point defect", "of": {"defect": "S vacancy"}, "method": {"name": "r²SCAN+rVV10 supercell at one k-point, searched from several starting structures in PBEsol, corrected for its size, and set against HSE06's band edges", "program": "VASP 6.6.1, with our DFT code for the band edges and the permittivity, and pydefect 0.10.1 for the correction", "known_error": "Seven anion vacancies' levels were 0.6 eV from measured ones on average; formation energies were 0.5 eV off for Schottky and Frenkel pairs, nearly all in halides, and a like calculation of neutral oxygen vacancies was 0.8 eV off."}, "notes": ["Charges from +2 to 0 were calculated, in a supercell of 48 atoms whose images lie 9.8 Å apart. There, at one mean-value k-point, away from Γ, VASP relaxed seven defect structures with PBEsol, and then, with r²SCAN+rVV10, the best at each charge that the defect held. A relaxation stops, often at its first step in the second functional, once it is predicted to gain under 4 meV more in the first or 8 meV in the second, and that gain is counted. One that runs out of steps may have up to 50 meV left. The size correction (after Kumagai and Oba) uses a static permittivity of 9.2 to 9.8 by axis.", "The remaining notes are on the crystal's structure and ground state.", "The gap in r²SCAN+rVV10 is typically 20 to 30% too narrow, by our tests."], "caution": "Some of these results are doubtful; see the notes after them.", "structure": {"cell": {"a": 12.505, "b": 7.166, "c": 6.708}, "sites": [["Cd", "8b", 0.1588, 0.1754, 0], ["Zn", "4a", 0, 0.3515, 0.4833], ["Se", "8b", 0.1557, 0.1793, 0.6059], ["S", "4a", 0, 0.3563, 0.1348]], "relaxed_in": "r²SCAN+rVV10", "starting_structure": "a calculated one from the Alexandria database"}, "values": {"host_band_gap_eV": 2.03, "stable_charges": [2, 0], "further_charges_may_be_stable": true, "transition_levels": [{"charges": "+2/0", "above_valence_band_eV": 0.82, "below_conduction_band_eV": 1.2}], "formation_energy_with_fermi_level_at_valence_band_top_eV": {"+2": -0.37, "+1": 0.81, "0": 1.28}, "formation_energy_with_fermi_level_in_mid_gap_eV": 1.28, "growth_for_these_energies": {"favours_the_defect": "most", "chemical_potentials_from_elements_at_0_K_eV": {"S": -1.74}, "in_equilibrium_with": ["the phases into which the crystal would decompose, in its place", "elemental Cd", "solid CdSe from the Materials Project", "solid ZnS from the Materials Project", "solid ZnSe from the Materials Project"]}, "opposite_growth": {"chemical_potentials_from_elements_at_0_K_eV": {"S": -0.12}, "in_equilibrium_with": ["the phases into which the crystal would decompose, in its place", "elemental Se", "solid CdSe from the Materials Project", "solid CdS from the Materials Project"], "adds_to_formation_energy_eV": 1.62}, "capture_of_a_carrier": {"charge_before": 1, "captures": "hole", "zero_phonon_line_eV": 1.18, "relaxation_energy_eV": 1.1, "mean_phonon_energy_meV": 9, "huang_rhys_factor": 123.2, "classical_barrier_to_nonradiative_capture_eV": 0.0, "emission_peak_if_radiative_eV": null, "emission_width_at_300_K_eV": null}}, "ground_state": {"method": "r²SCAN+rVV10", "program": "our DFT code", "energy_above_hull_meV_per_atom": 22, "magnetic_order": "none"}, "notes_on_the_results": {"notes": ["Aligned by the mean electrostatic potential, HSE06's valence-band top lies 0.32 eV below r²SCAN+rVV10's, and its conduction-band bottom 0.25 eV above r²SCAN+rVV10's, whose gap is 1.46 eV with the supercell's settings. Unless it is said below, a deep level stays put while those edges move, so its depth changes by that edge's shift.", "The level (+2/0) takes more than one electron at once (negative U), and there the charge +1 lies 0.35 eV higher.", "At a charge of +2, its 2 nearest Zn (at first 2.33 Å away) move about 0.65 Å outwards, and its 2 nearest Cd (at first 2.54 Å away) move about 0.6 Å outwards. At a charge of 0, its 2 nearest Zn (at first 2.33 Å away) move by up to 0.7 Å outwards and 0.3 Å inwards, and its 2 nearest Cd (at first 2.54 Å away) move about 0.6 Å inwards.", "These energies put the crystal 22 meV per atom above its competing phases of other formulas, which is within the functional's error, so it is taken as level with them, which narrows the chemical potentials' range or fixes them.", "At a charge of +1 the defect can capture a hole from the valence-band top, which frees 1.18 eV. The atoms then move, by 13.6 amu^½ Å in mass-weighted distance, and give 1.10 eV to phonons, so the emission peaks at 0.07 eV. Of that relaxation, 0.12 eV is the correction for the cell's size, mostly for the ions' polarisation beyond it. The motion and its forces are only those within the cell. By the forces that set off that motion, the phonons' mean energy is 9 meV, and so the Huang–Rhys factor is 123. That makes the band 0.23 eV wide at half its height in the cold, and 0.56 eV at 300 K. The two states' parabolas cross 0.00 eV up, which is the classical barrier to capture without light. Any error in HSE06's gap passes into these energies. This capture is at the level (+2/+1), 1.18 eV above the valence-band top and 0.85 eV below the conduction-band bottom. That isn't among the levels above, since the state at a charge of +1 misses being stable by 0.35 eV where it comes nearest. In that state, with one unpaired electron and 50% of the atoms' spin on two Cd and one Se, its 2 nearest Zn (at first 2.33 Å away) move by 0.4 to 0.6 Å outwards, and its 2 nearest Cd (at first 2.54 Å away) move about 0.25 Å inwards. Stiff modes rule the phonons' mean energy, so the Huang–Rhys factor is a lower bound. By these energies so much of what the capture frees goes to phonons that it would hardly give light, so its peak and width are only for information. In our tests in GaN, this method's emission peaks were 0.15 to 0.9 eV too low.", "No run was made at a negative charge, since the search stops where PBEsol shows no level of the defect's own for more electrons, so such a state isn't ruled out.", "With the Fermi level less than 0.18 eV above the valence-band top its energy is below zero, so it would form until it had pushed the Fermi level back."]}, "run_times": {"this_property": ["Our DFT code, r²SCAN single point, 2 runs (12 atoms): 9 s (36 k-points) and 20 s (128 k-points) on 4 vCPUs (AMD EPYC).", "Our DFT code, r²SCAN single point with band energies, 3 runs (12 atoms, 36 k-points): from 10 s (bands at 4 k-points) to 27 s (bands at 57 k-points) on 4 vCPUs (AMD EPYC), summing to 47 s.", "Our DFT code, HSE06 single point (12 atoms, 36 k-points): 69 s on 16 vCPUs (AMD EPYC).", "Our DFT code, r²SCAN single point with band energies (12 atoms, 64 k-points, bands at 4 k-points): 20 s on 4 vCPUs (AMD EPYC).", "Our DFT code, r²SCAN DFPT Γ-point phonons, permittivity and Born charges with their ground state (12 atoms, 72 k-points, 6×6×6 k-mesh for the density and further k-points of its own for the field's response): 2.7 min on 16 vCPUs (AMD EPYC).", "pydefect, finite-size charge corrections, 8 runs: 2 to 4 s each on 4 vCPUs (AMD EPYC), summing to 20 s.", "Its runs, timed or not, include those on the perfect crystal, and any on an element, but not those behind its hull of competing phases."]}}